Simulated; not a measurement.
{"formula": "HgGa2Se4", "space_group": "I-4", "property": "the gap and the moments in a hybrid functional", "method": {"name": "a hybrid functional, starting from the crystal as relaxed in r²SCAN+rVV10", "program": "dft", "settings": {"hybrid": "PBE0"}, "run_in": "PBE0", "as_run": ["The DFT code calculated the crystal as relaxed in r²SCAN+rVV10, with no atom moved, in PBE0, which has 25% exact exchange at every range, with the rest of exchange and correlation from PBE."], "in_general": "Bands and any moments are made self-consistent in the hybrid from the ground state's magnetic order, with atoms held and without spin–orbit coupling. The less a crystal screens, the more exact exchange it needs. In our tests against 125 nonmagnetic solids' measured gaps, HSE06 was mostly nearer where PBE0 gave under 5 eV, which averaged 0.5 too wide. PBE0 was nearer above. Beyond 6.5 eV both fell short. The DFT code gives the levels and the moments, and our own scripts find the band edges among them."}, "notes": ["The DFT code calculated the crystal as relaxed in r²SCAN+rVV10, with no atom moved, in PBE0, which has 25% exact exchange at every range, with the rest of exchange and correlation from PBE."], "values": {"band_gap_by_PBE0_in_eV": 2.5}, "structure": {"cell": {"a": 5.756, "c": 10.782}, "sites": [["Hg", "2a", 0, 0, 0], ["Ga", "2b", 0, 0, 0.5], ["Ga", "2c", 0, 0.5, 0.25], ["Se", "8g", 0.2227, 0.24, 0.64]], "relaxed_in": "r²SCAN+rVV10", "starting_structure": "a calculated one from the Materials Project"}, "notes_on_the_results": {"notes": ["Band gap (PBE0): 2.50 eV, direct, at Γ. r²SCAN+rVV10's own gap is 1.41 eV, and direct."]}, "run_times": {"this_calculation": ["PBE0 single point with band energies (7 atoms, 5×5×5 k-mesh, bands at 2 k-points): 74 s on 16 vCPUs (Intel Xeon)."]}}